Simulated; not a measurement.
{"material": "amorphous SiO₂/largely crystalline HfO₂ with an oxide layer of 75% Zr and 25% Ce", "family": "dipole layers between amorphous silica and largely crystalline hafnia", "design": {"dopant": "Ce", "codopant": "Zr", "share": 75}, "added_cations_1e14_per_cm2": {"Ce": 1.81, "Zr": 5.44}, "method": "Learned potentials made this structure. NEP89 quenched the two films, and PET-MAD relaxed them, and then, with every mass set to 25 u, melted the middle of the stack at 5000 K, held it at 3200 K for 4.5 ps, cooled it to 1400 K in 9 ps and then to 100 K, and relaxed it. r²SCAN at 500 eV (PAW, Γ point, dipole correction) then relaxed it for up to 12 steps, towards 0.12 eV/Å. Atoms tagged 0 stayed where the potentials put them, and those tagged 2 moved as one body. The undoped stacks' and crystalline oxides' values were calculated beforehand in the DFT code, with the same PAW files. A threshold shift is the vacuum step of a blank, which is the same stack with a layer of HfO₂, less this stack's.", "check_against_measurements": "This method missed its check: for six elements, differences between mean shifts were 0.32 V off, where 0.25 was allowed and predicting no change gives 0.44. That supports a large change's direction, and not its size. The other quantities are unchecked. No measured shift was compared for Ce. No measured shift was compared for Zr.", "limits": "There is no silicon channel, gate metal or fixed charge, and the layer was put at the interface by hand. The potentials have no explicit long-range electrostatics. PET-MAD's energies favour large dipoles more than r²SCAN's do, so it probably exaggerates differences between layers. The slab's free faces can set its gap. The melt's height is fixed by an assumed volume for each oxide, which the added thickness mostly repeats.", "note": "This is one small glass. Its step scatters from glass to glass by 0.6 to 1.2 V, depending on the layer, so only the mean of many is a prediction. A state's shares are as the DFT code divides it among the atoms, and another division would give other shares.", "zero_of_the_shifts": "The blank only adds HfO₂ to HfO₂, which should shift nothing, yet its vacuum step lies 0.26 ± 0.05 V from that of the stack with no layer, for an unknown cause. So the zero of these shifts is unsure by about that much, and those from the blank were mostly more negative than the measured ones.", "threshold_shift_of_all_cells_V": {"mean": -0.289, "standard_error": 0.06, "cells": 124, "mean_from_the_stack_with_no_layer": -0.02}, "r2SCAN": {"vacuum_step_hafnia_less_silica_eV": -2.044, "slab_gap_eV": 1.722, "highest_filled_state_shares": {"O": 0.94, "Si": 0.0, "Hf": 0.02, "Zr": 0.02, "Ce": 0.02}, "lowest_empty_state_shares": {"O": 0.04, "Si": 0.0, "Hf": 0.0, "Zr": 0.0, "Ce": 0.96}, "threshold_shift_V": 0.418, "largest_force_left_eV_per_angstrom": 0.077, "dopants": {"Ce": {"effective_coordination_number": 4.81, "oxygen_bond_angstrom": 2.23, "share_of_its_oxygens_on_Si": 0.45, "share_of_its_oxygens_on_Hf": 0.55}, "Zr": {"effective_coordination_number": 5.38, "oxygen_bond_angstrom": 2.086, "share_of_its_oxygens_on_Si": 0.28, "share_of_its_oxygens_on_Hf": 0.6}}, "Si_O_Si_bridges": 43, "oxygens_on_one_Si": 10, "O_O_bonds": 0}, "structure_from_the_learned_potentials": {"cell_angstrom": [10.5, 10.5, 29.0], "elements": "O Si O O O O O O O O O O O Si Si Si O O Si Si O O O O Si Si O Si Si O Si O Si O O O O Si O Si Si O O O Si O O O O O Si O O O O O O O Si O Si O Si O O Si Si Si Si O O O O Hf O O O Hf O O O Hf O O Hf O O Hf Hf O O Hf O O O O Hf O O O O Hf Hf O Hf O Hf Hf O Hf O O O Hf O O Hf O O Hf O O O Hf Hf O Hf O O O O Hf Hf O O Hf O O O O O Hf O O Zr O Zr O Ce O O O O O Ce O O Zr O O Zr O Zr O O O Zr O", "tags": "100110001110111100110010000011100110110001111101011010011110000111001100121121222111221122211111122121222221211212221121221121112212211221112221111111111111111111111111", "positions_angstrom": [[6.236, 5.545, 10.484], [8.002, 7.991, 5.997], [7.133, 3.147, 7.368], [8.017, 6.414, 9.156], [1.267, 5.311, 10.425], [8.863, 3.274, 5.46], [6.727, 7.056, 5.61], [1.797, 2.548, 8.447], [9.526, 6.003, 11.298], [1.8, 10.013, 11.833], [2.727, 7.91, 13.074], [3.029, 1.208, 6.533], [10.24, 0.718, 12.809], [5.237, 0.237, 11.834], [7.528, 3.789, 13.792], [2.303, 8.492, 11.623], [7.755, 9.486, 5.335], [6.931, 1.698, 5.111], [5.127, 5.228, 11.596], [3.23, 2.638, 11.697], [6.109, 5.636, 7.743], [7.339, 0.576, 7.471], [10.165, 3.438, 10.187], [2.779, 5.827, 8.349], [5.842, 5.8, 6.156], [6.678, 1.872, 8.238], [9.803, 2.257, 7.916], [6.895, 0.259, 5.913], [4.63, 8.999, 9.49], [1.017, 7.71, 11.08], [10.486, 4.698, 11.179], [10.271, 7.116, 8.128], [10.006, 3.238, 6.597], [1.646, 2.111, 11.944], [5.233, 3.542, 11.493], [5.298, 10.439, 5.915], [3.78, 5.831, 10.902], [6.628, 2.67, 11.316], [10.113, 4.796, 7.043], [2.876, 5.554, 6.749], [8.895, 7.682, 8.786], [6.996, 2.268, 9.782], [7.696, 3.543, 12.174], [5.535, 9.971, 10.43], [9.939, 7.577, 11.358], [3.873, 6.342, 15.451], [8.03, 8.326, 7.582], [3.053, 3.534, 10.331], [1.516, 6.285, 6.164], [7.758, 10.165, 14.361], [0.826, 0.747, 11.598], [4.183, 9.732, 8.081], [6.452, 1.28, 12.12], [0.881, 2.665, 5.948], [4.234, 6.1, 6.025], [9.21, 8.452, 10.16], [7.961, 5.264, 14.29], [3.968, 1.207, 11.497], [2.743, 5.102, 9.891], [3.01, 3.944, 6.555], [10.464, 6.344, 6.704], [6.355, 4.455, 5.341], [4.367, 0.51, 7.118], [0.114, 4.164, 12.722], [0.335, 0.931, 10.051], [6.424, 6.365, 9.135], [2.219, 2.569, 6.867], [7.271, 3.165, 5.755], [0.31, 2.318, 9.191], [5.564, 7.734, 9.134], [9.401, 7.14, 5.698], [5.075, 1.674, 8.021], [8.151, 1.9, 17.697], [9.169, 10.202, 23.461], [8.441, 2.656, 14.526], [1.844, 4.497, 18.788], [5.669, 8.738, 22.068], [9.047, 6.081, 19.744], [2.169, 0.961, 21.881], [2.17, 3.486, 22.069], [7.42, 0.995, 23.837], [1.249, 0.362, 16.528], [9.944, 0.776, 15.502], [3.945, 9.082, 16.079], [7.418, 7.62, 22.357], [3.918, 6.246, 23.829], [8.767, 6.932, 17.988], [2.257, 0.909, 19.667], [2.17, 10.203, 23.462], [3.92, 9.054, 23.889], [9.167, 0.956, 21.878], [5.713, 1.091, 19.804], [3.784, 2.254, 20.209], [4.251, 5.173, 19.331], [0.441, 1.919, 20.222], [7.538, 7.527, 20.224], [7.314, 3.672, 18.317], [3.92, 0.996, 23.832], [2.17, 8.736, 22.07], [2.349, 2.094, 18.01], [5.67, 6.212, 21.876], [3.768, 3.525, 18.325], [3.919, 2.371, 22.362], [9.169, 3.481, 22.073], [5.67, 4.955, 23.458], [7.416, 3.806, 23.887], [3.918, 7.622, 22.359], [0.443, 3.265, 17.967], [7.418, 9.054, 23.884], [7.756, 8.743, 18.273], [7.475, 2.253, 20.23], [0.421, 3.803, 23.887], [4.162, 10.323, 19.436], [5.67, 10.204, 23.461], [9.171, 8.733, 22.069], [0.417, 6.244, 23.837], [9.084, 0.946, 19.469], [3.873, 7.533, 20.245], [9.173, 6.205, 21.877], [2.275, 6.28, 19.634], [2.164, 6.21, 21.879], [3.92, 3.805, 23.887], [7.141, 5.06, 19.769], [2.455, 7.63, 15.002], [0.419, 7.616, 22.363], [2.249, 1.592, 15.285], [5.693, 6.501, 19.778], [5.068, 9.814, 13.142], [0.42, 9.052, 23.889], [7.419, 6.247, 23.829], [5.572, 2.565, 18.379], [2.169, 4.954, 23.461], [7.418, 2.368, 22.363], [0.405, 6.905, 20.138], [5.717, 7.863, 18.299], [0.42, 2.368, 22.361], [5.669, 3.488, 22.067], [1.162, 9.306, 15.277], [2.016, 9.966, 18.228], [0.836, 6.501, 15.18], [5.672, 0.962, 21.88], [9.17, 4.953, 23.461], [0.417, 0.993, 23.833], [9.433, 9.628, 18.882], [7.759, 1.133, 15.799], [6.418, 7.54, 15.189], [5.823, 9.388, 14.996], [0.152, 3.79, 16.111], [9.381, 6.221, 15.77], [5.376, 5.792, 13.046], [3.387, 8.544, 10.416], [2.504, 7.279, 17.956], [0.028, 1.294, 17.921], [4.021, 3.729, 16.376], [0.36, 2.642, 14.131], [7.025, 9.881, 16.797], [9.168, 8.225, 15.693], [4.225, 2.471, 14.909], [3.389, 3.219, 13.227], [7.134, 10.283, 19.532], [3.811, 8.746, 18.077], [9.576, 8.223, 12.773], [9.694, 9.531, 14.247], [5.661, 1.109, 15.396], [6.799, 4.834, 16.849], [5.998, 3.594, 14.366], [5.681, 5.698, 15.094], [9.383, 4.254, 18.789]]}, "structure_after_r2SCAN": {"cell_angstrom": [10.5, 10.5, 29.0], "elements": "O Si O O O O O O O O O O O Si Si Si O O Si Si O O O O Si Si O Si Si O Si O Si O O O O Si O Si Si O O O Si O O O O O Si O O O O O O O Si O Si O Si O O Si Si Si Si O O O O Hf O O O Hf O O O Hf O O Hf O O Hf Hf O O Hf O O O O Hf O O O O Hf Hf O Hf O Hf Hf O Hf O O O Hf O O Hf O O Hf O O O Hf Hf O Hf O O O O Hf Hf O O Hf O O O O O Hf O O Zr O Zr O Ce O O O O O Ce O O Zr O O Zr O Zr O O O Zr O", "tags": "100110001110111100110010000011100110110001111101011010011110000111001100121121222111221122211111122121222221211212221121221121112212211221112221111111111111111111111111", "positions_angstrom": [[6.226, 5.562, 10.423], [8.002, 7.991, 5.997], [7.133, 3.147, 7.368], [8.039, 6.403, 9.145], [1.323, 5.304, 10.354], [8.863, 3.274, 5.46], [6.727, 7.056, 5.61], [1.797, 2.548, 8.447], [9.574, 6.074, 11.211], [1.892, 10.079, 11.792], [2.816, 8.0, 13.078], [3.029, 1.208, 6.533], [10.38, 0.877, 12.69], [5.403, 0.324, 11.733], [7.783, 4.018, 13.555], [2.391, 8.544, 11.622], [7.755, 9.486, 5.335], [6.931, 1.698, 5.111], [5.14, 5.304, 11.551], [3.375, 2.738, 11.558], [6.109, 5.636, 7.743], [7.339, 0.576, 7.471], [10.173, 3.46, 10.153], [2.779, 5.827, 8.349], [5.842, 5.8, 6.156], [6.678, 1.872, 8.238], [9.803, 2.257, 7.916], [6.895, 0.259, 5.913], [4.702, 9.048, 9.471], [1.088, 7.772, 11.081], [10.513, 4.761, 11.074], [10.271, 7.116, 8.128], [10.006, 3.238, 6.597], [1.784, 2.202, 11.726], [5.31, 3.606, 11.499], [5.298, 10.439, 5.915], [3.763, 5.884, 10.92], [6.727, 2.773, 11.245], [10.113, 4.796, 7.043], [2.876, 5.554, 6.749], [8.895, 7.682, 8.786], [7.038, 2.315, 9.738], [7.854, 3.679, 11.958], [5.636, 10.091, 10.306], [10.007, 7.633, 11.362], [4.153, 6.65, 15.375], [8.03, 8.326, 7.582], [3.252, 3.584, 10.159], [1.516, 6.285, 6.164], [7.993, 10.454, 14.12], [0.956, 0.822, 11.484], [4.183, 9.732, 8.081], [6.594, 1.384, 12.056], [0.881, 2.665, 5.948], [4.234, 6.1, 6.025], [9.227, 8.468, 10.168], [8.134, 5.541, 13.916], [4.104, 1.288, 11.524], [2.804, 5.134, 9.848], [3.01, 3.944, 6.555], [10.464, 6.344, 6.704], [6.355, 4.455, 5.341], [4.367, 0.51, 7.118], [0.226, 4.332, 12.625], [0.359, 0.925, 9.984], [6.448, 6.397, 9.098], [2.219, 2.569, 6.867], [7.271, 3.165, 5.755], [0.316, 2.332, 9.164], [5.631, 7.784, 9.115], [9.401, 7.14, 5.698], [5.075, 1.674, 8.021], [8.535, 2.232, 17.367], [9.513, 10.666, 23.053], [8.752, 2.969, 14.321], [2.203, 4.887, 18.415], [6.013, 9.202, 21.66], [9.391, 6.445, 19.383], [2.513, 1.425, 21.473], [2.514, 3.95, 21.662], [7.764, 1.459, 23.429], [1.505, 0.584, 16.297], [10.194, 1.038, 15.324], [4.226, 9.392, 15.826], [7.762, 8.084, 21.95], [4.262, 6.71, 23.421], [8.977, 7.17, 17.62], [2.59, 1.321, 19.304], [2.514, 10.667, 23.055], [4.264, 9.518, 23.481], [9.511, 1.42, 21.47], [6.082, 1.475, 19.402], [4.147, 2.693, 19.822], [4.599, 5.613, 18.886], [0.811, 2.469, 19.858], [7.895, 7.931, 19.828], [7.717, 4.014, 17.998], [4.264, 1.46, 23.425], [2.514, 9.2, 21.662], [2.712, 2.472, 17.666], [6.014, 6.676, 21.468], [4.126, 3.911, 17.983], [4.263, 2.835, 21.954], [9.513, 3.945, 21.665], [6.013, 5.419, 23.05], [7.76, 4.27, 23.48], [4.262, 8.086, 21.952], [0.804, 3.574, 17.749], [7.762, 9.518, 23.477], [8.166, 9.08, 17.796], [7.818, 2.664, 19.848], [0.764, 4.267, 23.48], [4.51, 10.754, 19.086], [6.014, 10.668, 23.053], [9.515, 9.197, 21.662], [0.76, 6.708, 23.43], [9.396, 1.257, 19.139], [4.199, 7.962, 19.811], [9.517, 6.669, 21.469], [2.598, 6.685, 19.205], [2.508, 6.674, 21.471], [4.264, 4.269, 23.48], [7.473, 5.43, 19.418], [2.589, 7.796, 15.033], [0.763, 8.08, 21.955], [2.56, 1.743, 15.051], [6.067, 6.891, 19.382], [5.296, 9.816, 12.97], [0.764, 9.516, 23.481], [7.763, 6.711, 23.421], [5.942, 2.947, 17.983], [2.513, 5.418, 23.053], [7.762, 2.832, 21.955], [0.74, 7.303, 19.72], [6.083, 8.239, 17.917], [0.764, 2.832, 21.954], [6.013, 3.952, 21.659], [1.357, 9.516, 15.099], [2.36, 10.29, 17.982], [0.882, 6.761, 15.153], [6.016, 1.426, 21.473], [9.513, 5.417, 23.054], [0.761, 1.457, 23.425], [9.785, 9.933, 18.558], [7.939, 1.447, 15.502], [6.813, 7.701, 15.023], [6.08, 9.552, 14.803], [0.583, 3.888, 15.85], [9.317, 6.699, 15.4], [5.428, 5.952, 12.952], [3.497, 8.595, 10.44], [2.77, 7.688, 17.525], [0.426, 1.57, 17.733], [4.382, 4.072, 16.021], [0.676, 2.84, 13.966], [7.157, 10.302, 16.541], [9.272, 8.804, 15.786], [4.446, 2.684, 14.64], [3.401, 3.434, 13.054], [7.508, 10.677, 19.13], [4.171, 9.128, 17.815], [9.693, 8.214, 12.85], [9.914, 9.812, 14.092], [5.847, 1.322, 15.042], [7.223, 5.154, 16.498], [6.281, 3.784, 14.169], [5.881, 5.883, 14.918], [9.736, 4.633, 18.451]]}, "run_times": ["melt and quench of 2 cells with the learned potential PET-MAD, 64 runs (168 atoms): 2,177 to 7,781 s each on 4 vCPUs (AMD EPYC, Intel Xeon).", "r²SCAN relaxation, 128 runs (168 atoms): 385 to 3,536 s each on 16 vCPUs (AMD EPYC, Intel Xeon).", "HSE06 single point, 4 runs (168 atoms): 550 to 2,776 s each on 16 vCPUs (AMD EPYC, Intel Xeon)."]}